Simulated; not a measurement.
{"formula": "MgFe2O4", "space_group": "Imma", "property": "relaxed structure and ground state", "method": {"name": "PBE0", "program": "dft", "in_general": "The crystal is relaxed with density functional theory in a plane-wave PAW code, using PBE0, a hybrid functional with a quarter of exact exchange, with spin. DFT starts from a learned potential's guess (PET-MAD or PET-OMat) where that lies near the starting structure, and from the starting structure too where the guess goes far. A few collinear magnetic orders are tried wherever a moment survives, and the relaxation keeps the starting symmetry unless such an order lowers it. All this is at 0 K, for perfectly ordered crystals, without zero-point energy, spin–orbit coupling, a Hubbard U or long-range dispersion forces. Here r²SCAN relaxes each crystal first and searches its magnetic orders. PBE0 then relaxes it again on a coarser k-mesh, and its energy is corrected to the usual mesh by the change that r²SCAN shows between the two. In HSE06, where we tested it, that leaves an error of about 2 meV per atom in an insulator, and up to 20 in a metal. Where both functionals give a crystal no moments and a gap of over 0.15 eV, and r²SCAN shows that the coarser mesh displaces its structure, that is corrected in the same way.", "caveats": ["The real crystal is a cubic spinel that is mostly inverse, with Mg and Fe mixed on the octahedral sites. This is an ordered model of the wholly inverse one, in Imma, whose a and b axes lie at 45° to the cube's."]}, "values": {"volume_Å3_per_atom": 10.43, "density_g_per_cm3": 4.55, "formation_energy_eV_per_atom": -2.095, "band_gap_eV": 3.48, "least_direct_gap_eV": 3.9, "magnetic_order": "ferrimagnetic", "net_spin_moment_μB_per_formula_unit": 0.0, "largest_atomic_spin_moment_μB": 3.99}, "structure": {"cell": {"a": 5.913, "b": 5.916, "c": 8.347}, "sites": [["Mg", "4a", 0, 0, 0], ["Fe", "4c", 0.25, 0.25, 0.25], ["Fe", "4e", 0, 0.25, 0.6192], ["O", "8h", 0, 0.0133, 0.2489], ["O", "8i", 0.2417, 0.25, 0.0121]], "relaxed_in": "PBE0", "starting_structure": "a guess, made by putting its elements into the structure of NiFe2O4 from the Materials Project", "before_relaxation": {"space_group": "Imma", "cell": {"a": 5.936, "b": 5.939, "c": 8.341}, "sites": [["Mg", "4a", 0, 0, 0], ["Fe", "4c", 0.25, 0.25, 0.25], ["Fe", "4e", 0, 0.25, 0.6225], ["O", "8h", 0, 0.0135, 0.2477], ["O", "8i", 0.2404, 0.25, 0.0084]]}}, "notes_on_the_results": {"notes": ["Relaxed MgFe₂O₄: space group Imma, 14 atoms in the primitive cell, 10.43 Å³ per atom, 4.55 g/cm³", "Neighbours: Mg has 6 O (4 at 2.06 and 2 at 2.08 Å) [MgO₆ octahedron, angles 86 to 94°]. Fe1 has 6 O (2 at 1.99 and 4 at 2.04 Å) [FeO₆ octahedron, angles 87 to 93°]. Fe2 has 4 O (2 at 1.88 and 2 at 1.91 Å) [FeO₄ tetrahedron]. O1 has 3 Fe (1 at 1.91 and 2 at 2.04 Å) and 1 Mg at 2.08 Å. O2 has 2 Fe at 1.88 and 1.99 Å and 2 Mg at 2.06 Å. The shortest Mg–Fe distance is 2.95 Å, Fe–Fe 2.96 Å and Mg–Mg 2.96 Å.", "Formation energy: −2.095 eV per atom, from hcp Mg (space group P6_3/mmc), ferromagnetic bcc Fe (space group Im-3m) and O₂ molecules.", "Magnetism: ferrimagnetic, with no net moment. Spins are parallel out to 2.96 Å, and opposed in all of the Fe1–Fe2 pairs at 3.42 Å and in all at 3.48 Å. The moments within atomic spheres, whose radii are about 0.4 of each atom's shortest bond and so grow with it, are Fe1 3.99, Fe2 −3.81, O1 0.05, O2 −0.05 μB. r²SCAN searched the magnetic orders from 13 collinear starts, and its best with opposed spins was then relaxed in PBE0, as were parallel spins. In PBE0 it lies 204 meV per Fe below them. In r²SCAN itself, the best order with opposed spins lies 316 meV per Fe below parallel spins.", "r²SCAN had relaxed the crystal to 10.38 Å³ per atom.", "Band gap (PBE0): 3.48 eV, from the top of the valence bands at Γ in the spin of the positive moments to the bottom of the conduction bands at Γ in the other. The least direct gap within one spin is 3.90 eV, at Γ. On this structure r²SCAN's gap is 0.80 eV, and its least direct gap within one spin is 1.29 eV."]}, "run_times": {"this_calculation": ["The learned potential PET-OMat, first guess at the structure, which DFT may not use (14 atoms): 10 s on 4 vCPUs (AMD EPYC).", "r²SCAN single point, 14 runs: from 5 s (14 atoms, 72 k-points, light settings) to 19 s (28 atoms, 36 k-points, spin-polarised, light settings) on 4 vCPUs, summing to 2.5 min.", "r²SCAN single point, 9 runs (spin-polarised): from 6 s (28 atoms, 64 k-points, light settings) to 16 s (14 atoms, 384 k-points) on 16 vCPUs, summing to 99 s.", "r²SCAN relaxation, 2 runs (14 atoms, 5×5×5 k-mesh, spin-polarised): 11 s (7 steps) and 19 s (5 steps) on 16 vCPUs (Intel Xeon).", "PBE0 single point, 3 runs (14 atoms, spin-polarised): from 24 s (48 k-points) to 33 s (4×4×4 k-mesh) on 16 vCPUs, summing to 86 s.", "PBEsol+U single point, 2 runs (14 atoms, 16 k-points, spin-polarised): 4 s each on 4 vCPUs (AMD EPYC).", "PBE0 single point, 2 runs (14 atoms, 4×4×4 k-mesh, spin-polarised): 63 to 64 s each on 16 vCPUs (AMD EPYC).", "PBE0 relaxation, 2 runs (14 atoms, 4×4×4 k-mesh, spin-polarised, 5 steps): 73 s to 2.0 min each on 16 vCPUs.", "r²SCAN single point with band energies, 2 runs (14 atoms, 300 k-points, spin-polarised): 6 s (bands at 4 k-points) and 63 s (bands at 154 k-points) on 16 vCPUs.", "Together these used 2.9 vCPU-hours."]}}